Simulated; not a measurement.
{"series": "Core levels after adsorption of compounds of In on bare Cu(111)", "what_changes": "the ligands", "about": "These values are gathered from the members' own records, and the series may have further members that aren't given here. A pair of members is compared in the methods that have both. The methods disagree on it if two put it in opposite orders, each by more than any stated margin, and it's otherwise too close to tell if one is within that margin. Signs are counted likewise. A percentage is null where the mean size is within the margin. Agreement between methods doesn't show that they're right.", "quantities": [{"quantity": "In 3d5/2 binding energy from the Fermi level, in eV", "methods_and_checks": ["Plane-wave PAW DFT in VASP 6.6.1, as the difference of total energies with and without a core hole, corrected on a surface for the hole's periodic images. Each functional takes the same structure, which r²SCAN+rVV10 in our DFT code relaxed, mostly from a learned potential's proposal. Each element's binding energies are tied to one measured line, so the functionals' agreement on their size shows little, and it's their changes between members that test them. The runs have a frozen core, and on our test molecules r²SCAN's 2p shifts of Al, Si, P and S were on average 6 to 7% larger than all-electron PySCF's, by up to 0.6 eV, and some metals' were off by as large a share or more. A small shift whose initial- and final-state parts nearly cancel can be off by a larger one. A member with unlike atoms of an element gives the sort that its note names. Unless the quantity names an element, that atom can be of another element from one member to the next, as the one that binds comes first. Outside metals each face has its own zero, its vacuum level, so a change of binding energy between faces includes that of their potentials, and spectra wouldn't show it as it stands. Members can differ in their site and coverage, and their own records have the known errors."], "members": [{"member": "InCl3", "note": "3d5/2 of In in InCl3, bonded to 3 Cl, and to 3 Cu of the surface; its sort is unchecked against measurements", "r²SCAN": 444.35, "RPBE": 444.26, "PBEsol": 444.22}, {"member": "InCp", "note": "3d5/2 of In in InCp, bonded to 3 C, and to 3 Cu of the surface; its sort is unchecked against measurements", "r²SCAN": 444.34, "RPBE": 444.3, "PBEsol": 444.27}, {"member": "InMe3", "note": "3d5/2 of In in InMe3, bonded to 3 C, and to 3 Cu of the surface; its sort is unchecked against measurements", "r²SCAN": 443.03, "RPBE": 443.09, "PBEsol": 443.07}, {"member": "InMe2(dmp)", "note": "3d5/2 of In in InMe2(dmp), bonded to 3 C, and to 3 Cu of the surface; its own record has a doubt; its sort is unchecked against measurements", "r²SCAN": 443.07, "RPBE": 443.1, "PBEsol": 443.1}], "agreement": {"margin": 0.1, "all methods": {"on_each_member's_sign": {"agree": 4, "disagree": 0}, "on_each_pair's_order": {"agree": 4, "disagree": 0, "too_close_to_tell": 2}}, "RPBE against r²SCAN": {"on_each_member's_sign": {"agree": 4, "disagree": 0}, "on_each_pair's_order": {"agree": 4, "disagree": 0, "too_close_to_tell": 2}, "mean_difference": -0.01, "mean_absolute_difference_as_percent_of_the_mean_size": 0.0, "mean_absolute_difference_in_changes_between_members_as_percent_of_their_mean_size": 9.9}, "PBEsol against r²SCAN": {"on_each_member's_sign": {"agree": 4, "disagree": 0}, "on_each_pair's_order": {"agree": 4, "disagree": 0, "too_close_to_tell": 2}, "mean_difference": -0.0325, "mean_absolute_difference_as_percent_of_the_mean_size": 0.0, "mean_absolute_difference_in_changes_between_members_as_percent_of_their_mean_size": 11.7}}}, {"quantity": "shift of the named atom's line from the free molecule's, in eV", "methods_and_checks": ["Plane-wave PAW DFT in VASP 6.6.1, as the difference of total energies with and without a core hole, corrected on a surface for the hole's periodic images. Each functional takes the same structure, which r²SCAN+rVV10 in our DFT code relaxed, mostly from a learned potential's proposal. Each element's binding energies are tied to one measured line, so the functionals' agreement on their size shows little, and it's their changes between members that test them. The runs have a frozen core, and on our test molecules r²SCAN's 2p shifts of Al, Si, P and S were on average 6 to 7% larger than all-electron PySCF's, by up to 0.6 eV, and some metals' were off by as large a share or more. A small shift whose initial- and final-state parts nearly cancel can be off by a larger one. A member with unlike atoms of an element gives the sort that its note names. Unless the quantity names an element, that atom can be of another element from one member to the next, as the one that binds comes first. Outside metals each face has its own zero, its vacuum level, so a change of binding energy between faces includes that of their potentials, and spectra wouldn't show it as it stands. Members can differ in their site and coverage, and their own records have the known errors."], "members": [{"member": "InCl3", "note": "3d5/2 of In in InCl3, bonded to 3 Cl, and to 3 Cu of the surface; counted from free InCl3's In bonded to 3 Cl; its sort is unchecked against measurements", "r²SCAN": -4.09, "RPBE": -4.18, "PBEsol": -4.01}, {"member": "InCp", "note": "3d5/2 of In in InCp, bonded to 3 C, and to 3 Cu of the surface; counted from free InCp's In bonded to 5 C; its sort is unchecked against measurements", "r²SCAN": -1.45, "RPBE": -1.62, "PBEsol": -1.46}, {"member": "InMe3", "note": "3d5/2 of In in InMe3, bonded to 3 C, and to 3 Cu of the surface; counted from free InMe3's In bonded to 3 C; its sort is unchecked against measurements", "r²SCAN": -2.61, "RPBE": -2.7, "PBEsol": -2.52}, {"member": "InMe2(dmp)", "note": "3d5/2 of In in InMe2(dmp), bonded to 3 C, and to 3 Cu of the surface; counted from free InMe2(dmp)'s In bonded to 3 C and N; its own record has a doubt; its sort is unchecked against measurements", "r²SCAN": -1.24, "RPBE": -1.37, "PBEsol": -1.14}], "agreement": {"margin": 0.1, "all methods": {"on_each_member's_sign": {"agree": 4, "disagree": 0}, "on_each_pair's_order": {"agree": 6, "disagree": 0}}, "RPBE against r²SCAN": {"on_each_member's_sign": {"agree": 4, "disagree": 0}, "on_each_pair's_order": {"agree": 6, "disagree": 0}, "mean_difference": -0.12, "mean_absolute_difference_as_percent_of_the_mean_size": 5.1, "mean_absolute_difference_in_changes_between_members_as_percent_of_their_mean_size": 2.9}, "PBEsol against r²SCAN": {"on_each_member's_sign": {"agree": 4, "disagree": 0}, "on_each_pair's_order": {"agree": 6, "disagree": 0}, "mean_difference": 0.065, "mean_absolute_difference_as_percent_of_the_mean_size": 3.0, "mean_absolute_difference_in_changes_between_members_as_percent_of_their_mean_size": 3.5}}}, {"quantity": "shift from the substrate's own line, of a surface atom that the species has changed, in eV", "methods_and_checks": ["Plane-wave PAW DFT in VASP 6.6.1, as the difference of total energies with and without a core hole, corrected on a surface for the hole's periodic images. Each functional takes the same structure, which r²SCAN+rVV10 in our DFT code relaxed, mostly from a learned potential's proposal. Each element's binding energies are tied to one measured line, so the functionals' agreement on their size shows little, and it's their changes between members that test them. The runs have a frozen core, and on our test molecules r²SCAN's 2p shifts of Al, Si, P and S were on average 6 to 7% larger than all-electron PySCF's, by up to 0.6 eV, and some metals' were off by as large a share or more. A small shift whose initial- and final-state parts nearly cancel can be off by a larger one. A member with unlike atoms of an element gives the sort that its note names. Unless the quantity names an element, that atom can be of another element from one member to the next, as the one that binds comes first. Outside metals each face has its own zero, its vacuum level, so a change of binding energy between faces includes that of their potentials, and spectra wouldn't show it as it stands. Members can differ in their site and coverage, and their own records have the known errors."], "members": [{"member": "InCl3", "note": "2p3/2 of surface Cu bonded to 9 Cu, and to Cl of the species; its sort is unchecked against measurements", "r²SCAN": -0.34, "RPBE": -0.36, "PBEsol": -0.36}, {"member": "InCp", "note": "2p3/2 of surface Cu bonded to 9 Cu, and to In of the species; its sort is unchecked against measurements", "r²SCAN": 0.06, "RPBE": 0.05, "PBEsol": 0.05}, {"member": "InMe3", "note": "2p3/2 of surface Cu bonded to 9 Cu, and to In of the species; its sort is unchecked against measurements", "r²SCAN": -0.16, "RPBE": -0.17, "PBEsol": -0.18}, {"member": "InMe2(dmp)", "note": "2p3/2 of surface Cu bonded to 9 Cu, and to N of the species; its own record has a doubt; its sort is unchecked against measurements", "r²SCAN": -0.38, "RPBE": -0.39, "PBEsol": -0.4}], "agreement": {"margin": 0.1, "all methods": {"on_each_member's_sign": {"agree": 3, "disagree": 0, "too_close_to_tell": 1}, "on_each_pair's_order": {"agree": 5, "disagree": 0, "too_close_to_tell": 1}}, "RPBE against r²SCAN": {"on_each_member's_sign": {"agree": 3, "disagree": 0, "too_close_to_tell": 1}, "on_each_pair's_order": {"agree": 5, "disagree": 0, "too_close_to_tell": 1}, "mean_difference": -0.0125, "mean_absolute_difference_as_percent_of_the_mean_size": 5.3, "mean_absolute_difference_in_changes_between_members_as_percent_of_their_mean_size": 2.0}, "PBEsol against r²SCAN": {"on_each_member's_sign": {"agree": 3, "disagree": 0, "too_close_to_tell": 1}, "on_each_pair's_order": {"agree": 5, "disagree": 0, "too_close_to_tell": 1}, "mean_difference": -0.0175, "mean_absolute_difference_as_percent_of_the_mean_size": 7.4, "mean_absolute_difference_in_changes_between_members_as_percent_of_their_mean_size": 2.0}}}, {"quantity": "C 1s binding energy from the Fermi level, in eV", "methods_and_checks": ["Plane-wave PAW DFT in VASP 6.6.1, as the difference of total energies with and without a core hole, corrected on a surface for the hole's periodic images. Each functional takes the same structure, which r²SCAN+rVV10 in our DFT code relaxed, mostly from a learned potential's proposal. Each element's binding energies are tied to one measured line, so the functionals' agreement on their size shows little, and it's their changes between members that test them. The runs have a frozen core, and on our test molecules r²SCAN's 2p shifts of Al, Si, P and S were on average 6 to 7% larger than all-electron PySCF's, by up to 0.6 eV, and some metals' were off by as large a share or more. A small shift whose initial- and final-state parts nearly cancel can be off by a larger one. A member with unlike atoms of an element gives the sort that its note names. Unless the quantity names an element, that atom can be of another element from one member to the next, as the one that binds comes first. Outside metals each face has its own zero, its vacuum level, so a change of binding energy between faces includes that of their potentials, and spectra wouldn't show it as it stands. Members can differ in their site and coverage, and their own records have the known errors."], "members": [{"member": "InCp", "note": "1s of C in InCp, bonded to H, 2 C and In; its own record has a doubt; its sort is unchecked against measurements", "r²SCAN": 284.5, "RPBE": 284.5, "PBEsol": 284.51}, {"member": "InMe3", "note": "1s of C in InMe3, bonded to 3 H and In; its sort is unchecked against measurements", "r²SCAN": 282.58, "RPBE": 282.68, "PBEsol": 282.68}, {"member": "InMe2(dmp)", "note": "1s of C in InMe2(dmp), bonded to 3 H and N; its own record has a doubt; its sort is unchecked against measurements", "r²SCAN": 285.28, "RPBE": 285.27, "PBEsol": 285.17}], "agreement": {"margin": 0.1, "all methods": {"on_each_member's_sign": {"agree": 3, "disagree": 0}, "on_each_pair's_order": {"agree": 3, "disagree": 0}}, "RPBE against r²SCAN": {"on_each_member's_sign": {"agree": 3, "disagree": 0}, "on_each_pair's_order": {"agree": 3, "disagree": 0}, "mean_difference": 0.03, "mean_absolute_difference_as_percent_of_the_mean_size": 0.0, "mean_absolute_difference_in_changes_between_members_as_percent_of_their_mean_size": 4.1}, "PBEsol against r²SCAN": {"on_each_member's_sign": {"agree": 3, "disagree": 0}, "on_each_pair's_order": {"agree": 3, "disagree": 0}, "mean_difference": 0.0, "mean_absolute_difference_as_percent_of_the_mean_size": 0.0, "mean_absolute_difference_in_changes_between_members_as_percent_of_their_mean_size": 7.8}}}]}